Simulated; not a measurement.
{"formula": "K3Mo2Br9", "space_group": "P6_3/m", "property": "surface energy and band edges", "of": {"face": "(0 0 0 1)", "termination": "K, with 3 Br at 0.56 Å beneath it as cut"}, "method": {"name": "r²SCAN+U+rVV10 (U = 2.7 eV on Mo) on a slab, with HSE06 for the band edges that are marked so", "program": "dft", "known_error": "Magnets with a gap are untested, and on ten faces of other crystals ionisation energies were on average 0.8 eV too low in r²SCAN and 0.4 eV off in HSE06, and up to 1.7 and 1.1 too low. No slab in those tests had a U."}, "notes": ["The slab was started in the crystal's magnetic order, and no other was tried at the face.", "The moments are sizes, for each element's outermost atoms, however deep those lie. Each is within a sphere whose radius is about 0.4 of its atom's shortest bond, so a change in that bond at the face changes the value by that alone.", "The cut breaks 12.7 K–Br (3.42 to 3.43 Å) bonds per nm², for the two new faces together.", "With a U, the d or f electrons at a face may have several states, and no other was sought.", "The slab is bare and stoichiometric. A learned potential (PET-OMat) chose its cut and starting positions, from which r²SCAN+U+rVV10 relaxed it, with its middle held. A reconstruction may have been missed.", "The remaining notes are on the crystal's structure and ground state.", "r²SCAN+U+rVV10 can choose the wrong magnetic order, or give one to a crystal that really has none."], "caution": "Some of these results are doubtful; see the notes after them.", "structure": {"cell": {"a": 7.373, "c": 18.609}, "sites": [["K", "2a", 0, 0, 0.25], ["K", "4f", "1/3", "2/3", 0.0567], ["Mo", "4f", "1/3", "2/3", 0.6623], ["Br", "6h", -0.0044, 0.4497, 0.25], ["Br", "12i", 0.1146, 0.3366, 0.5868]], "relaxed_in": "r²SCAN+U+rVV10 (U = 2.7 eV on Mo)", "starting_structure": "a measured one from the Crystallography Open Database", "slab": {"atoms": 112, "thickness_A": 37.2, "surface_cell": {"a": 7.37, "b": 12.77, "gamma": 90.0}}}, "values": {"surface_energy_J_per_m2": 0.19, "ionisation_energy_eV": 6.48, "electron_affinity_eV": 3.39, "ionisation_energy_hse06_eV": 6.35, "electron_affinity_hse06_eV": 3.06, "gap_at_face_eV": 3.09, "tensile_surface_stress_averaged_over_directions_N_per_m": 0.0, "outer_atoms_move_out_from_slab_middle_A": {"K": -0.67}, "moment_within_spheres_of_topmost_atoms_μB": {"Mo": 2.22}, "their_moment_within_spheres_in_the_crystal_μB": {"Mo": 2.23}}, "ground_state": {"method": "r²SCAN+U+rVV10", "program": "dft", "energy_above_hull_meV_per_atom": 0, "magnetic_order": "antiferromagnetic"}, "notes_on_the_results": {"notes": ["Those differ slightly, which adds to the error of any difference between the runs, and can by itself fail a check.", "The remaining notes are on the crystal's structure and ground state.", "A U works against bonds between atoms of Mo or W, and favours moments in their place. In this crystal, atoms of Mo or W have moments, and their polyhedra share edges or faces. Not all such neighbours really bond. But if these do, their moments, their couplings and the gap may be false, and a form with shorter bonds may be more stable.", "The gap in r²SCAN+U+rVV10 may be too narrow, but a U on Mo or W can also open a gap in a crystal that is really a metal."]}, "run_times": {"this_property": ["The learned potential PET-OMat, first guess at the structure, which DFT may not use (56 atoms): 9 s on 4 vCPUs (AMD EPYC).", "The learned potential PET-OMat, screening and relaxations of candidate slabs, 5 runs: from 12 s (at most 96 atoms) to 11 min (at most 200 atoms, 7 faces) on 16 vCPUs, summing to 19 min.", "r²SCAN+U+rVV10 relaxation in a fixed cell, 5 runs (spin-polarised, cell with vacuum): from 76 s (56 atoms, 6 k-points, 6 steps) to 5.0 min (112 atoms, 3 k-points, 4 steps) on 16 vCPUs (Intel Xeon), summing to 15 min.", "r²SCAN+U+rVV10 relaxation in a fixed cell (168 atoms, 2 k-points, spin-polarised, cell with vacuum, 6 steps): 6.5 min on 32 vCPUs (Intel Xeon).", "r²SCAN+U+rVV10 single point, 12 runs (spin-polarised): from 32 s (56 atoms, 2 k-points, cell with vacuum) to 6.0 min (168 atoms, 2 k-points, cell with vacuum) on 16 vCPUs, summing to 25 min.", "r²SCAN+U+rVV10 single point with band energies, 5 runs (spin-polarised): from 24 s (56 atoms, 4 k-points, bands at 1 k-point) to 13 min (168 atoms, 2 k-points, bands at 10 k-points, cell with vacuum) on 16 vCPUs, summing to 31 min.", "HSE06 single point with band energies (56 atoms, 4 k-points, bands at 1 k-point, spin-polarised): 2.1 min on 32 vCPUs (AMD EPYC).", "PBEsol+U single point (56 atoms, 2 k-points, spin-polarised): 31 s on 4 vCPUs (AMD EPYC).", "HSE06 single point (56 atoms, 4 k-points, spin-polarised): 21 min on 32 vCPUs (AMD EPYC).", "HSE06 single point, 3 runs (spin-polarised, cell with vacuum): from 3.3 min (56 atoms, 2 k-points) to 10 min (112 atoms, 1 k-point) on 16 vCPUs (Intel Xeon), summing to 18 min.", "Together these used 44 vCPU-hours.", "These runs were for 3 cuts of its faces together."]}}